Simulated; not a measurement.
{"formula": "Ca2Mg3Cu2Ga", "space_group": "Cm", "property": "plasma frequency and Fermi velocity", "method": {"name": "r²SCAN", "program": "The DFT code and BoltzTraP2 26.3.1", "known_error": "In our tests on 28 metals, its plasma frequencies missed the measured ones by 13% in the median and were mostly too high, most of all in the magnets Fe and FeSn, at 1.7 and 2.6 times the measured."}, "notes": ["BoltzTraP2 interpolated the bands from 2507 irreducible k-points. The sums over the Fermi surface are at 300 K, without spin–orbit coupling. The plasma frequency is Drude's, unscreened. All electrons are taken to have one mean free path λ, which isn't calculated. Correlations that make electrons heavier are left out."], "structure": {"cell": {"a": 14.249, "b": 4.47, "c": 5.558, "beta": 99.08}, "sites": [["Ca", "2a", 0, 0, 0], ["Ca", "2a", 0.1739, 0, 0.6004], ["Mg", "2a", 0.2913, 0, 0.145], ["Mg", "2a", 0.5014, 0, 0.4633], ["Mg", "2a", 0.8531, 0, 0.4761], ["Cu", "2a", 0.3684, 0, 0.7505], ["Cu", "2a", 0.7946, 0, 0.9013], ["Ga", "2a", 0.6607, 0, 0.1383]], "relaxed_in": "r²SCAN", "starting_structure": "a calculated one from the Open Quantum Materials Database"}, "values": {"plasma_frequency_eV": 3.99, "rms_fermi_velocity_1e5_m_per_s": 6.17, "resistivity_times_mean_free_path_1e-16_ohm_m2": 20.7, "lowest_plasma_frequency_eV": 3.41, "highest_plasma_frequency_eV": 4.7, "resistivity_times_mean_free_path_along_best_axis_1e-16_ohm_m2": 14.8, "resistivity_times_mean_free_path_along_worst_axis_1e-16_ohm_m2": 27.4}, "ground_state": {"method": "r²SCAN", "program": "dft", "energy_above_hull_meV_per_atom": 85, "magnetic_order": "none"}, "notes_on_the_results": {"notes": ["The plasma frequency is 4.70 eV along b, 3.73 at 33° from the normal to the ab plane and 3.41 at 13° from [10−1], with a root mean square of 3.99. On their own k-mesh, these sums have 0.35 states per eV and atom at the Fermi level.", "The resistivity times λ is 14.8 × 10⁻¹⁶ Ω m² along b, 24.2 at 34° from the normal to the ab plane and 27.4 at 14° from [10−1], with a harmonic mean of 20.7."]}, "run_times": {"this_property": ["r²SCAN single point with band energies, 8 runs (8 atoms, 270 k-points): from 17 s (bands at 321 k-points) to 60 s (bands at 1,253 k-points) on 16 vCPUs (Intel Xeon), summing to 4.2 min.", "BoltzTraP2, band interpolation and Boltzmann transport, 4 runs (8 atoms, 5 bands): from 5 s (137 irreducible k-points) to 29 s (2,507 irreducible k-points) on 4 vCPUs (AMD EPYC), summing to 47 s.", "Together these used 70 vCPU-minutes."]}}